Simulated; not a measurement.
{"formula": "In3OCl7", "space_group": "P3m1", "property": "refractive index and optical absorption", "method": {"name": "r²SCAN+rVV10 by independent particles, moved to HSE06's gap, without excitons, local fields, phonons or spin–orbit coupling", "program": "dft", "known_error": "In our tests on 54 crystals with direct gaps over 1.2 eV, it missed the refractive index measured below the gap by 3% on average, while Abbe numbers were about a quarter too high, and absorption near the edge was often only half the measured."}, "notes": ["Local fields would lower the index and the absorption most for light polarised perpendicular to its layers. In our tests on four layered semiconductors, that index less the one within the layers was 0.2 to 0.6 too high, so a large birefringence may be half the real one, and a small one many times too small or of the wrong sign.", "The remaining notes are on the crystal's structure and ground state.", "The gap of a halide in r²SCAN+rVV10 is typically 25 to 35% too narrow, by our tests."], "values": {"refractive_index_at_long_wavelengths": 1.86, "electronic_permittivity": 3.48, "refractive_index_at_589_nm": 1.9, "refractive_index_at_589_nm_by_polarisation": {"across c": 1.92, "along c": 1.88}, "birefringence_at_long_wavelengths": 0.039, "birefringence_at_589_nm": 0.04, "abbe_number": 32, "onset_of_direct_absorption_at_1_per_μm_eV": 4.33, "onset_above_band_gap_eV": 0.12, "onset_of_direct_absorption_at_10_per_μm_eV": 5.18, "direct_absorption_at_589_nm_per_μm": 0, "efficiency_of_an_ideal_solar_cell_0.5_μm_thick_by_direct_absorption_percent": 0.0}, "structure": {"cell": {"a": 7.192, "c": 5.832}, "sites": [["In", "3d", 0.1555, 0.8445, 0], ["O", "1a", 0, 0, 0.141], ["Cl", "1b", "1/3", "2/3", 0.7481], ["Cl", "3d", 0.4979, 0.5021, 0.2336], ["Cl", "3d", 0.8325, 0.1675, 0.7341]], "relaxed_in": "r²SCAN+rVV10", "starting_structure": "a calculated one from the Alexandria database"}, "ground_state": {"method": "r²SCAN+rVV10", "program": "dft", "energy_above_hull_meV_per_atom": 62, "magnetic_order": "none"}, "notes_on_the_results": {"notes": ["Every transition is moved up by 0.86 eV, which makes the least direct gap 4.21 eV, as in HSE06. That is also its band gap.", "The transition across r²SCAN+rVV10's least direct gap, at Γ, is weak: its Kane energy 2|p|²/m is 0.29 eV, as a mean over polarisations (0.43 across c and 0.00 along c). That is summed over the 2 transitions within about 0.03 eV of the lowest. The first transition at that point whose mean Kane energy is 1 eV or more lies 0.08 eV higher.", "Some polarisation reaches 1 per μm at 4.29 eV, and at 4.48 eV all of them do, a spread of 0.19 eV. By axis, it is first reached at 4.48 eV across c and 4.29 eV along c.", "Up to 11 eV, the mean ε₂, smoothed by 0.1 eV, has a peak of 5.4 at 8.9 eV.", "The onsets share the error of HSE06's gap. In our tests on crystals other than halides to which it gave 4 to 6 eV, HSE06 missed 14 measured band gaps by 0.4 eV on average, nearly always too narrow, and 28 edges of absorption by as much, either way."]}, "run_times": {"this_property": ["HSE06 single point with band energies (11 atoms, 36 k-points, bands at 3 k-points): 30 s on 16 vCPUs (Intel Xeon).", "r²SCAN+rVV10 single point with independent-particle optics (11 atoms, 80 k-points, 96 bands, k·p interpolation between the k-points): 46 s on 4 vCPUs (Intel Xeon).", "r²SCAN+rVV10 single point with independent-particle optics (11 atoms, 80 k-points, 1 k-point for the optics, 22 empty bands): 34 s on 4 vCPUs (Intel Xeon).", "Together these used 13 vCPU-minutes."]}}